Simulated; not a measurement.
{"formula": "Pd8PtTe2", "space_group": "C2/m", "property": "Bader charges", "method": {"name": "r²SCAN, with Bader's analysis of the density", "program": "our DFT code", "known_error": "In our tests on over 100 crystals, our DFT code's and VASP's mean charges of an element differed by 0.01 e in the median, and by about 0.3 e at most, in perchlorates, where our DFT code's match a calculation with all the electrons."}, "notes": ["A Bader charge is not an oxidation state: in a salt it's usually smaller, and in an alloy it also counts how the atoms share the space.", "Our own script averages the atoms' charges, and gives any maximum of the density on a bond between two like atoms of a non-metal or metalloid to those atoms.", "Electrons between the atoms, as in an electride, count as an atom's unless the density has a maximum there.", "The values leave out spin–orbit coupling."], "values": {"mean_charges_e": {"Pd": -0.06, "Pt": -0.27, "Te": 0.37}, "mean_basin_volumes_Å3": {"Pd": 15.8, "Pt": 17.8, "Te": 19.9}}, "structure": {"cell": {"a": 15.275, "b": 4.064, "c": 6.264, "beta": 108.9}, "sites": [["Pd", "4i", 0.0847, 0, 0.458], ["Pd", "4i", 0.1759, 0, 0.9362], ["Pd", "4i", 0.3632, 0, 0.7971], ["Pd", "4i", 0.4622, 0, 0.2539], ["Pt", "2a", 0, 0, 0], ["Te", "4i", 0.306, 0, 0.3388]], "relaxed_in": "r²SCAN", "starting_structure": "a calculated one from the Alexandria database"}, "ground_state": {"method": "r²SCAN", "program": "our DFT code", "energy_above_hull_meV_per_atom": 29, "magnetic_order": "none"}, "run_times": {"this_property": ["Our DFT code, r²SCAN single point with Bader charges (11 atoms, 512 k-points): 19 s on 16 vCPUs (AMD EPYC)."]}}